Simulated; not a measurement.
{"formula": "Ba2AlZrS5", "space_group": "Cmc2_1", "property": "electric field gradients and quadrupole couplings", "method": {"name": "r²SCAN+rVV10", "program": "dft", "known_error": "In our tests on 74 crystals, none a known magnet or with a U, 83 quadrupole couplings lay typically 10% from the measured ones, but small ones can be far off, and in four salts with nearly degenerate d orbitals Fe's Mössbauer splittings were mostly 1.6 to 3 times too large."}, "notes": ["The gradients are for atoms at rest. Vzz is the tensor's principal value of largest size. A coupling is the size of eQVzz/h, for the isotope's tabulated quadrupole moment Q (Stone, IAEA, INDC(NDS)-0833, 2021). A site's number counts its element's sites in the structure's order.", "The gradients are those of the magnetic state, whose order, uneven filling of the orbitals or slight distortion can give a site a gradient or an asymmetry that the structure's symmetry forbids. Where it makes a site's atoms differ, the largest is given. An NQR line leaves out the hyperfine field of that order, which would split it."], "caution": "Some of these results are doubtful; see the notes after them.", "values": {"sites": {"Ba1": {"Vzz_1e21_V_per_m2": -10.3, "asymmetry": 0.01, "isotope": "137Ba", "quadrupole_coupling_size_MHz": 59.0, "highest_NQR_line_MHz": 29.5}, "Ba2": {"Vzz_1e21_V_per_m2": 1.99, "asymmetry": 0.08, "isotope": "137Ba", "quadrupole_coupling_size_MHz": 11.4, "highest_NQR_line_MHz": 5.69}, "Al": {"Vzz_1e21_V_per_m2": -1.81, "asymmetry": 0.7, "Vzz_axis": "towards a neighbouring S", "isotope": "27Al", "quadrupole_coupling_size_MHz": 6.42, "highest_NQR_line_MHz": 1.78}, "Zr": {"Vzz_1e21_V_per_m2": -2.09, "asymmetry": 0.08, "isotope": "91Zr", "quadrupole_coupling_size_MHz": 8.89, "highest_NQR_line_MHz": 2.66}, "S1": {"Vzz_1e21_V_per_m2": 7.26, "asymmetry": 0.16, "isotope": "33S", "quadrupole_coupling_size_MHz": 12.2, "highest_NQR_line_MHz": 6.12}, "S2": {"Vzz_1e21_V_per_m2": 1.59, "asymmetry": 0.89, "isotope": "33S", "quadrupole_coupling_size_MHz": 2.67, "highest_NQR_line_MHz": 1.5}, "S3": {"Vzz_1e21_V_per_m2": 3.02, "asymmetry": 0.49, "isotope": "33S", "quadrupole_coupling_size_MHz": 5.07, "highest_NQR_line_MHz": 2.63}, "S4": {"Vzz_1e21_V_per_m2": 0.96, "asymmetry": 0.27, "isotope": "33S", "quadrupole_coupling_size_MHz": 1.61, "highest_NQR_line_MHz": 0.817}, "S5": {"Vzz_1e21_V_per_m2": 6.1, "asymmetry": 0.27, "isotope": "33S", "quadrupole_coupling_size_MHz": 10.2, "highest_NQR_line_MHz": 5.18}}}, "structure": {"cell": {"a": 3.906, "b": 17.693, "c": 12.892}, "sites": [["Ba", "4a", 0, 0.1209, 0], ["Ba", "4a", 0, 0.1353, 0.3692], ["Al", "4a", 0, 0.4411, 0.2559], ["Zr", "4a", 0, 0.2063, 0.6621], ["S", "4a", 0, 0.0475, 0.659], ["S", "4a", 0, 0.2965, 0.0304], ["S", "4a", 0, 0.3158, 0.3051], ["S", "4a", 0, 0.3457, 0.6813], ["S", "4a", 0, 0.5007, 0.4048]], "relaxed_in": "r²SCAN+rVV10", "starting_structure": "a calculated one from the Alexandria database"}, "ground_state": {"method": "r²SCAN+rVV10", "program": "dft", "energy_above_hull_meV_per_atom": 73, "magnetic_order": "ferromagnetic", "kind_of_order_is_decided_in_this_method": false}, "notes_on_the_results": {"notes": ["By Löwdin's projections, Al's p orbital along the axis of Vzz holds 0.56 electrons, and the two across it 0.54 each on average. These counts move charge from anions to cations, so they compare only between sites with like neighbours, and to about 0.03 electron. In our tests an imbalance of under 0.2 electron followed the gradient poorly.", "At Ba1, Ba2, Zr, S1, S2, S3, S4 and S5, a coarser mesh of k-points may change the gradient by up to a quarter, or by 0.04 × 10²¹ V/m² where it is small.", "Where the asymmetry is near 1, Vzz's sign and axis say little.", "The remaining notes are on the crystal's structure and ground state.", "The magnetic order is undecided, since the lowest states are too close to rank with confidence. DFT often gives a metal weak moments that the real one lacks, so this one's may not be real."]}, "run_times": {"this_property": ["r²SCAN+rVV10 single point with electric field gradients, 2 runs (18 atoms, spin-polarised): 1.8 min (240 k-points) and 2.2 min (432 k-points) on 16 vCPUs (AMD EPYC).", "r²SCAN+rVV10 single point (18 atoms, 320 k-points, spin-polarised): 2.0 min on 16 vCPUs (AMD EPYC).", "Together these used 97 vCPU-minutes."]}}